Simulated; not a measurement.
{"material": "amorphous SiO₂/largely crystalline HfO₂ with an oxide layer of 75% Pa and 25% B", "family": "dipole layers between amorphous silica and largely crystalline hafnia", "design": {"dopant": "B", "codopant": "Pa", "share": 75}, "added_cations_1e14_per_cm2": {"B": 1.81, "Pa": 5.44}, "method": "Learned potentials made this structure. NEP89 quenched the two films, and PET-MAD relaxed them, and then, with every mass set to 25 u, melted the middle of the stack at 5000 K, held it at 3200 K for 4.5 ps, cooled it to 1400 K in 9 ps and then to 100 K, and relaxed it. r²SCAN at 500 eV (PAW, Γ point, dipole correction) then relaxed it for up to 12 steps, towards 0.12 eV/Å. Atoms tagged 0 stayed where the potentials put them, and those tagged 2 moved as one body. The undoped stacks' and crystalline oxides' values were calculated beforehand in the DFT code, with the same PAW files. A threshold shift is the vacuum step of a blank, which is the same stack with a layer of HfO₂, less this stack's.", "check_against_measurements": "This method missed its check: for six elements, differences between mean shifts were 0.32 V off, where 0.25 was allowed and predicting no change gives 0.44. That supports a large change's direction, and not its size. The other quantities are unchecked. No measured shift was compared for B. No measured shift was compared for Pa.", "limits": "There is no silicon channel, gate metal or fixed charge, and the layer was put at the interface by hand. The potentials have no explicit long-range electrostatics. PET-MAD's energies favour large dipoles more than r²SCAN's do, so it probably exaggerates differences between layers. The slab's free faces can set its gap. The melt's height is fixed by an assumed volume for each oxide, which the added thickness mostly repeats.", "note": "This is one small glass. Its step scatters from glass to glass by 0.6 to 1.2 V, depending on the layer, so only the mean of many is a prediction. A state's shares are as the DFT code divides it among the atoms, and another division would give other shares.", "zero_of_the_shifts": "The blank only adds HfO₂ to HfO₂, which should shift nothing, yet its vacuum step lies 0.26 ± 0.05 V from that of the stack with no layer, for an unknown cause. So the zero of these shifts is unsure by about that much, and those from the blank were mostly more negative than the measured ones. This layer's mean shift is negative from the blank and positive from the stack with no layer, so the calculation doesn't show which way it moves a threshold.", "threshold_shift_of_all_cells_V": {"mean": -0.244, "standard_error": 0.064, "cells": 126, "mean_from_the_stack_with_no_layer": 0.022}, "r2SCAN": {"vacuum_step_hafnia_less_silica_eV": -1.606, "slab_gap_eV": 2.896, "highest_filled_state_shares": {"O": 0.92, "Si": 0.0, "Hf": 0.02, "Pa": 0.05, "B": 0.0}, "lowest_empty_state_shares": {"O": 0.11, "Si": 0.0, "Hf": 0.0, "Pa": 0.89, "B": 0.0}, "threshold_shift_V": 0.858, "largest_force_left_eV_per_angstrom": 0.101, "dopants": {"B": {"effective_coordination_number": 3.43, "oxygen_bond_angstrom": 1.422, "share_of_its_oxygens_on_Si": 0.71, "share_of_its_oxygens_on_Hf": 0.0}, "Pa": {"effective_coordination_number": 4.91, "oxygen_bond_angstrom": 2.153, "share_of_its_oxygens_on_Si": 0.24, "share_of_its_oxygens_on_Hf": 0.48}}, "Si_O_Si_bridges": 41, "oxygens_on_one_Si": 14, "O_O_bonds": 0}, "structure_from_the_learned_potentials": {"cell_angstrom": [10.5, 10.5, 29.0], "elements": "O Si Si O Si Si O O O O O O O O Si Si O Si O O Si O Si O O O O O O O O O Si Si Si Si O Si O O O O O O O O O Si Si Si O O Si O Si Si Si O O Si O Si O O O O O O O O Si O O O O Hf O Hf Hf O O Hf O O Hf O O O O O O O O O Hf O O O O Hf Hf O Hf Hf Hf O O Hf O Hf O O Hf Hf Hf O Hf O Hf Hf O Hf O O O O O O O O O O O O Hf O O Hf O O Hf Hf O O O O O O Pa O Pa O O Pa O Pa Pa B O O O O B O O O O O O Pa", "tags": "00111101010010011110101010000111100000111001111110000100010111100000100121211221211121122222111212121221122221222221121211111112212111122221121211111111111111111111111111", "positions_angstrom": [[3.792, 8.636, 7.413], [7.759, 6.128, 5.68], [9.701, 1.202, 9.208], [5.437, 3.126, 13.898], [10.45, 8.768, 8.67], [0.378, 8.281, 11.495], [2.529, 9.743, 5.484], [3.931, 4.966, 9.572], [0.84, 8.974, 7.287], [9.583, 7.385, 8.7], [9.82, 1.981, 7.815], [0.315, 0.647, 5.795], [0.892, 8.616, 9.989], [5.934, 2.507, 5.389], [5.158, 8.145, 8.154], [2.343, 3.699, 13.251], [7.375, 4.169, 11.466], [3.17, 1.235, 8.829], [3.211, 3.647, 11.871], [5.305, 6.587, 7.772], [1.093, 1.12, 14.527], [7.894, 6.068, 7.291], [0.414, 5.184, 11.703], [7.062, 10.428, 5.344], [6.351, 3.081, 9.345], [6.581, 5.103, 5.232], [7.075, 1.338, 7.542], [5.059, 8.904, 5.106], [7.426, 7.683, 5.271], [5.083, 8.548, 9.707], [7.054, 1.414, 14.941], [6.084, 0.479, 9.996], [7.729, 3.597, 10.027], [0.003, 4.905, 5.819], [1.467, 10.311, 6.568], [2.9, 5.617, 5.613], [6.392, 8.9, 7.411], [5.436, 4.038, 5.697], [1.389, 4.807, 10.439], [2.426, 7.567, 15.599], [0.184, 1.18, 10.505], [0.161, 3.307, 5.665], [8.515, 2.015, 5.493], [9.72, 4.11, 11.816], [6.943, 1.191, 17.938], [3.049, 4.103, 14.644], [2.696, 2.653, 9.46], [6.975, 2.925, 14.312], [6.072, 1.574, 8.787], [7.073, 1.446, 5.923], [10.377, 5.223, 7.418], [4.625, 1.343, 8.121], [3.629, 8.592, 5.777], [8.648, 4.734, 9.3], [6.535, 8.962, 5.772], [9.963, 1.967, 6.195], [4.356, 5.309, 8.037], [7.041, 8.199, 13.224], [9.2, 5.596, 5.098], [2.823, 4.018, 10.324], [3.427, 0.126, 9.989], [4.859, 9.983, 10.497], [9.498, 10.11, 8.831], [1.372, 5.433, 5.145], [4.016, 4.548, 5.026], [2.956, 5.472, 7.238], [5.168, 4.098, 7.312], [2.117, 0.875, 7.642], [9.686, 9.33, 11.894], [3.246, 7.139, 5.205], [9.157, 5.873, 8.27], [1.536, 2.272, 13.439], [4.313, 7.421, 23.974], [4.522, 0.688, 19.957], [0.816, 10.235, 23.929], [3.365, 1.001, 16.745], [5.953, 6.728, 18.436], [0.815, 3.616, 22.439], [4.316, 8.867, 22.452], [0.884, 6.524, 20.197], [6.067, 5.03, 21.958], [2.865, 6.536, 20.179], [9.311, 6.491, 18.102], [1.573, 1.521, 16.011], [4.314, 3.615, 22.442], [3.331, 9.721, 17.767], [3.857, 8.424, 20.242], [6.067, 10.28, 21.968], [0.814, 4.981, 23.914], [7.813, 10.235, 23.929], [7.817, 4.982, 23.914], [2.565, 5.029, 21.958], [7.812, 3.861, 20.395], [7.019, 4.132, 15.461], [2.823, 10.205, 19.737], [7.812, 2.177, 23.97], [7.707, 6.775, 16.212], [7.812, 7.422, 23.973], [7.815, 9.433, 15.382], [6.064, 6.277, 23.544], [8.112, 2.636, 18.801], [4.313, 2.175, 23.972], [0.815, 8.869, 22.455], [0.936, 2.872, 18.604], [6.32, 0.035, 19.599], [2.566, 2.501, 22.157], [9.565, 7.754, 22.163], [7.815, 8.868, 22.453], [9.564, 10.281, 21.973], [4.885, 3.991, 15.667], [6.064, 7.754, 22.162], [2.564, 10.282, 21.97], [9.564, 6.276, 23.544], [9.563, 1.034, 23.553], [2.564, 6.277, 23.544], [0.863, 9.53, 20.222], [9.75, 5.509, 19.894], [0.815, 2.177, 23.969], [9.525, 10.294, 19.822], [6.064, 1.03, 23.551], [7.88, 6.476, 20.122], [8.588, 4.967, 16.727], [7.475, 0.449, 12.563], [2.261, 1.395, 18.678], [0.768, 3.752, 20.322], [1.71, 4.192, 17.306], [8.821, 2.612, 16.646], [9.564, 2.502, 22.159], [4.319, 10.233, 23.926], [9.966, 0.963, 14.399], [4.316, 4.981, 23.915], [2.759, 6.826, 18.203], [8.26, 3.074, 13.331], [4.386, 2.641, 16.939], [6.281, 5.227, 19.755], [9.565, 5.029, 21.957], [6.063, 2.502, 22.158], [7.813, 3.616, 22.44], [2.565, 7.755, 22.162], [4.287, 5.097, 20.064], [7.757, 7.782, 18.456], [2.564, 1.032, 23.552], [7.829, 9.058, 20.232], [0.815, 7.421, 23.973], [10.362, 6.712, 11.593], [7.917, 1.148, 20.235], [1.673, 10.156, 14.167], [10.475, 8.439, 14.46], [8.5, 0.593, 16.343], [5.245, 8.233, 15.34], [1.859, 5.808, 16.094], [9.95, 1.458, 18.732], [6.166, 9.176, 18.092], [4.433, 7.822, 17.156], [6.958, 4.235, 18.093], [5.868, 9.812, 14.011], [8.577, 7.303, 14.295], [8.409, 4.306, 12.461], [10.137, 5.576, 15.59], [9.653, 4.076, 18.392], [8.504, 2.07, 10.028], [4.416, 0.33, 15.191], [1.068, 8.96, 13.819], [4.854, 9.806, 12.084], [8.338, 5.525, 13.251], [1.315, 4.974, 13.063], [1.525, 8.408, 12.63], [9.012, 9.494, 17.997], [4.216, 5.731, 16.323], [9.262, 0.984, 12.18]]}, "structure_after_r2SCAN": {"cell_angstrom": [10.5, 10.5, 29.0], "elements": "O Si Si O Si Si O O O O O O O O Si Si O Si O O Si O Si O O O O O O O O O Si Si Si Si O Si O O O O O O O O O Si Si Si O O Si O Si Si Si O O Si O Si O O O O O O O O Si O O O O Hf O Hf Hf O O Hf O O Hf O O O O O O O O O Hf O O O O Hf Hf O Hf Hf Hf O O Hf O Hf O O Hf Hf Hf O Hf O Hf Hf O Hf O O O O O O O O O O O O Hf O O Hf O O Hf Hf O O O O O O Pa O Pa O O Pa O Pa Pa B O O O O B O O O O O O Pa", "tags": "00111101010010011110101010000111100000111001111110000100010111100000100121211221211121122222111212121221122221222221121211111112212111122221121211111111111111111111111111", "positions_angstrom": [[3.792, 8.636, 7.413], [7.759, 6.128, 5.68], [9.774, 1.181, 9.192], [5.927, 2.807, 13.846], [10.492, 8.731, 8.675], [0.729, 8.222, 11.477], [2.529, 9.743, 5.484], [4.079, 4.958, 9.579], [0.84, 8.974, 7.287], [9.59, 7.373, 8.732], [9.82, 1.981, 7.815], [0.315, 0.647, 5.795], [1.026, 8.513, 9.916], [5.934, 2.507, 5.389], [5.158, 8.145, 8.154], [2.719, 3.597, 13.213], [7.617, 4.078, 11.555], [3.185, 1.206, 8.84], [3.518, 3.576, 11.803], [5.305, 6.587, 7.772], [1.641, 0.933, 14.465], [7.894, 6.068, 7.291], [0.702, 5.127, 11.742], [7.062, 10.428, 5.344], [6.436, 3.038, 9.416], [6.581, 5.103, 5.232], [7.075, 1.338, 7.542], [5.059, 8.904, 5.106], [7.426, 7.683, 5.271], [5.085, 8.522, 9.711], [7.636, 1.106, 14.852], [6.125, 0.446, 9.956], [7.836, 3.539, 10.07], [0.003, 4.905, 5.819], [1.467, 10.311, 6.568], [2.9, 5.617, 5.613], [6.392, 8.9, 7.411], [5.436, 4.038, 5.697], [1.631, 4.834, 10.45], [3.073, 7.414, 15.618], [0.365, 1.154, 10.41], [0.161, 3.307, 5.665], [8.515, 2.015, 5.493], [9.994, 4.073, 11.731], [7.641, 0.875, 17.832], [3.509, 4.018, 14.554], [2.754, 2.648, 9.44], [7.456, 2.639, 14.3], [6.08, 1.57, 8.787], [7.073, 1.446, 5.923], [10.377, 5.223, 7.418], [4.625, 1.343, 8.121], [3.629, 8.592, 5.777], [8.658, 4.724, 9.303], [6.535, 8.962, 5.772], [9.963, 1.967, 6.195], [4.356, 5.309, 8.037], [7.601, 8.041, 13.116], [9.2, 5.596, 5.098], [3.011, 3.981, 10.309], [3.481, 0.128, 10.039], [4.929, 9.957, 10.5], [9.556, 10.078, 8.885], [1.372, 5.433, 5.145], [4.016, 4.548, 5.026], [2.956, 5.472, 7.238], [5.168, 4.098, 7.312], [2.117, 0.875, 7.642], [10.134, 9.313, 12.0], [3.246, 7.139, 5.205], [9.157, 5.873, 8.27], [2.017, 2.118, 13.403], [5.022, 7.109, 23.852], [5.227, 0.409, 19.857], [1.524, 9.923, 23.808], [3.953, 0.733, 16.645], [6.627, 6.45, 18.357], [1.524, 3.304, 22.318], [5.024, 8.555, 22.33], [1.57, 6.194, 20.104], [6.776, 4.718, 21.836], [3.544, 6.242, 20.068], [10.019, 6.204, 17.993], [2.134, 1.293, 15.96], [5.023, 3.303, 22.32], [4.021, 9.459, 17.663], [4.551, 8.135, 20.112], [6.776, 9.968, 21.846], [1.523, 4.669, 23.793], [8.522, 9.923, 23.807], [8.526, 4.67, 23.793], [3.274, 4.717, 21.837], [8.542, 3.586, 20.284], [7.494, 3.838, 15.432], [3.52, 9.93, 19.625], [8.521, 1.865, 23.848], [8.312, 6.526, 16.154], [8.521, 7.11, 23.851], [8.469, 9.179, 15.223], [6.773, 5.965, 23.423], [8.786, 2.361, 18.694], [5.022, 1.863, 23.851], [1.524, 8.557, 22.333], [1.595, 2.597, 18.431], [7.018, -0.265, 19.52], [3.274, 2.189, 22.035], [10.274, 7.442, 22.041], [8.524, 8.556, 22.332], [10.272, 9.969, 21.851], [5.347, 3.786, 15.546], [6.773, 7.442, 22.04], [3.273, 9.97, 21.848], [10.273, 5.964, 23.423], [10.272, 0.722, 23.432], [3.273, 5.965, 23.423], [1.56, 9.253, 20.094], [10.43, 5.185, 19.78], [1.524, 1.865, 23.847], [10.227, 10.021, 19.694], [6.773, 0.718, 23.43], [8.58, 6.186, 20.013], [9.188, 4.675, 16.6], [7.843, 0.295, 12.37], [2.921, 1.122, 18.587], [1.437, 3.419, 20.173], [2.329, 4.03, 17.226], [9.404, 2.348, 16.506], [10.273, 2.19, 22.037], [5.028, 9.921, 23.804], [10.517, 0.776, 14.334], [5.025, 4.669, 23.793], [3.424, 6.588, 18.097], [8.702, 2.875, 13.271], [4.934, 2.402, 16.814], [6.966, 4.946, 19.659], [10.274, 4.717, 21.835], [6.772, 2.19, 22.036], [8.522, 3.304, 22.318], [3.274, 7.443, 22.04], [4.973, 4.811, 19.948], [8.454, 7.475, 18.366], [3.273, 0.72, 23.43], [8.544, 8.771, 20.126], [1.524, 7.109, 23.852], [10.67, 6.681, 11.745], [8.612, 0.867, 20.131], [2.224, 9.973, 14.112], [11.132, 8.154, 14.378], [9.135, 0.316, 16.261], [5.88, 8.071, 15.225], [2.383, 5.71, 16.116], [10.608, 1.164, 18.546], [6.84, 8.88, 18.002], [5.154, 7.577, 17.077], [7.619, 3.949, 18.019], [6.379, 9.623, 13.844], [9.12, 7.161, 14.255], [8.732, 4.2, 12.453], [10.682, 5.368, 15.479], [10.305, 3.784, 18.238], [8.64, 2.032, 10.081], [4.947, 0.102, 15.059], [1.636, 8.789, 13.705], [5.119, 9.728, 12.079], [8.71, 5.345, 13.328], [1.616, 4.804, 13.064], [2.027, 8.364, 12.434], [9.681, 9.206, 17.886], [4.844, 5.57, 16.212], [9.639, 0.922, 12.184]]}, "run_times": ["melt and quench of 2 cells with the learned potential PET-MAD, 64 runs (170 atoms): 2,174 to 5,826 s each on 4 vCPUs (AMD EPYC, Intel Xeon).", "r²SCAN relaxation, 128 runs (170 atoms): 224 to 2,794 s each on 16 vCPUs (AMD EPYC, Intel Xeon).", "HSE06 single point, 4 runs (170 atoms): 547 to 1,471 s each on 16 vCPUs (AMD EPYC, Intel Xeon)."]}